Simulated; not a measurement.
{"what": "Modifying a surface, as before an etch: added HCl, on Ge(111), with one H on each top Ge atom", "coverage": "2 HCl molecules in the cell, which is 1.6 per nm², or 2/9 for each (1×1) cell of the unreconstructed face", "series": "The coverage changes, through 1, 2, 3, 4 and 6 in the cell.", "method": "Plane-wave PAW DFT in our DFT code, with a smooth cutoff centred on 570 eV, a Γ-centred 3×3 mesh, a dipole correction, and Gaussian smearing of 0.02 eV, extrapolated to zero. Slabs and gases were relaxed in r²SCAN+rVV10. RPBE, rev-vdW-DF2 and HSE06 are single points on the r²SCAN+rVV10 structures and lattice, and of those only rev-vdW-DF2 has dispersion. The cell keeps the untreated lattice, so a modified layer can be strained. Energies have no zero-point, thermal or spin–orbit terms, and none is a barrier. Each slab's energy had a search for lower electronic states, spin-polarised ones included (a lighter one in HSE06). Each gas is the lowest of a few shapes, in each functional's own lowest spin, which needn't be the measured ground state.", "starting_surface": "Ge₅₄H₁₈, over 124.7 Å². The slab was cut from the bulk crystal, with 3 bilayers and an H-capped back. The lowest bilayer and its H are held.", "search": "Basin hopping with short anneals, on the learned potentials PET-MAD-XS and PET-MAD-S (1.6), which have no spin, tried 4,327 structures, with the added atoms on the surface, in its bonds and beneath it. From the lowest, 200 more were tried on another learned potential. The lowest structures on like materials, at a neighbouring coverage (after a further search) and with other added elements were also tried here, first on a learned potential. The structure shown was missed by this coverage's own search, and made from the lowest on a material with other elements of the same groups. The surface's own atoms could move, but none was added or lost. A structure didn't count if a molecule had come off (but for a hydride that hydrogen bonds hold), if two like added atoms had bonded, if one lay among the held atoms, or if it stood over 6 Å above the starting top. DFT calculated 22 of them and relaxed 20, with PET-MAD-S choosing the optimiser's steps. The lowest in this cell needn't be the real surface's form, nor one that it can reach.", "known_errors": "This kind's check against measurements passed for structures, and missed for energies and levels. In r²SCAN+rVV10, 25 bond lengths of adatoms on metals, Si and Ge were off by a mean 1.3% (0.03 Å), and the commonest site was right in all 30 layers, though for I on Ni(100) the lowest structure was a rebuilt one, and not the measured overlayer. It overbound H, O, Cl and I on metals by a mean 12% of the bond to the free atom (0.41 eV in 14 cases, against a mark of 8%), and by 28% in the four with a halogen. On those 14, rev-vdW-DF2 erred by 12% and RPBE by 5%. They take the lowest calculated coverage, which can be below the measured one. In r²SCAN+rVV10, eight changes of a work function, ionisation energy or electron affinity were off by a mean 38% (0.51 eV, against a mark of 25%), and 11 of 12 measured signs were right. The largest error was 87% (2.6 eV), for O on diamond, where the search found a rebuilt layer that the real surface needn't have. No binding energy was checked on a semiconductor. Against nine measured enthalpies of reactions among main-group gases, the bare electronic energies were off by a mean 2% (0.16 eV) in r²SCAN+rVV10, 8% in RPBE, 5% in rev-vdW-DF2 and 2% in HSE06. Against four of tungsten's fluorides, which also lack spin–orbit coupling, r²SCAN+rVV10 overbound by a mean 7% (0.9 eV). Removal energies haven't been checked against measurements, and aren't etch rates. They can jump by several eV between coverages, with how well the hole heals. Of about 1,600 whose remaining atoms another calculation also reached, a fifth were over 10% lower with the rest in its lowest known form. RPBE's removal energies can be far below the others'. In one test each on Si, TiN and HfO₂, relaxing the slabs in RPBE at its own volume raised them by 1, 5 and 19% (up to 0.65 eV), which closed under a fifth of that difference. A second search, twice as hard and from another seed, ended over 0.05 eV a cell above or below the first in 3 of 78 plain overlayers, and in 33 of 76 rebuilt layers. Those 33 differed by a median 3% of the mean reaction energy (0.04 eV), and four by over 10%. On the same structures and one k-point, VASP differed from our DFT code by a mean 0.7% in both 173 reaction energies (0.01 eV) and 100 removal energies (0.03 eV). Lower structures can still have been missed. A rebuilt layer's shift of levels depends on the structure that its search ended in, which all the methods share. In 76 such layers a second search moved it by a mean 22% (0.24 eV) in r²SCAN+rVV10, and by up to 2 eV, with a change of sign. It moved 78 plain overlayers' shifts by a mean 4%, and seven of those by 0.05 to 0.5 eV.", "lowest_structure_in_r²SCAN+rVV10": "Back bonds broken in the cell: 3. Added atoms that lie beneath a neighbour: 0. Atoms other than H, N, O, S and halogens that lie over 1.2 Å from the starting places that they best match: 1 Ge (up to 7.3 Å; 1 lifted by over 1.5 Å, and at most 2.4). Still whole: 0 of the 2 HCl. A whole HCl that only dispersion holds didn't count, and might be lower. New bonds among the surface's own atoms: 1 Ge–Ge.", "reaction_energies_eV (negative is downhill)": [{"reaction": "HCl(g) → HCl(surface, split or whole)", "mean_from_the_starting_surface": {"r²SCAN+rVV10": -0.13, "RPBE": 0.22, "rev-vdW-DF2": -0.06, "HSE06": 0.04}, "methods_on_its_sign": "they disagree, though the two with dispersion agree", "mean_from_1_to_2_in_the_cell": {"r²SCAN+rVV10": -0.28, "RPBE": 0.17, "rev-vdW-DF2": -0.13, "HSE06": -0.13}}], "taking_off_an_atom": {"about": "The energy to take one atom of the surface into the gas, alone or with ligands from within 5 Å. PET-MAD-S ranked up to 12 unlike atoms that have enough within that reach, mostly with only their own and the nearest others, and DFT relaxed what the easiest of those left behind. That had no further search, so each value is an upper bound on its reaction's energy in this cell. A lone atom was taken from a modified site. Bonds and moves are net changes, since a like atom can drop into the hole. Only these products were tried.", "from_this_surface": [{"leaves_as": "GeHCl₂(g)", "its_unpaired_electrons_in_r²SCAN+rVV10": 1, "energy_eV": {"r²SCAN+rVV10": 2.79, "RPBE": 1.69, "rev-vdW-DF2": 2.32, "HSE06": 2.65}, "methods_on_the_sign": "they agree", "bonds_cut": {"Ge–Ge": 1}, "its_ligands": "It had 3 of its 3 ligands already.", "atoms_tried": 3, "largest_move_of_the_rest_Å": 0.57, "doubts": ["Some of these results are doubtful; see the notes after them."], "with_the_rest_in_its_lowest_known_form": {"about": "Another calculation reached a lower structure of the remaining atoms, by taking GeH₃ off the surface with added H (4 in the cell). Getting there from this one may take several hops, which weren't calculated.", "energy_eV": {"r²SCAN+rVV10": 2.43, "RPBE": 1.42, "rev-vdW-DF2": 2.08, "HSE06": 2.23}, "doubts": ["Some of these results are doubtful; see the notes after them."], "notes_on_the_results": {"doubts": ["It has little or no gap in r²SCAN+rVV10, and the mesh was chosen for a slab with one."]}}, "notes_on_the_results": {"doubts": ["It has little or no gap in r²SCAN+rVV10, and the mesh was chosen for a slab with one."]}}, {"leaves_as": "GeCl₂(g)", "its_unpaired_electrons_in_r²SCAN+rVV10": 0, "energy_eV": {"r²SCAN+rVV10": 1.14, "RPBE": 0.31, "rev-vdW-DF2": 0.86, "HSE06": 0.76}, "methods_on_the_sign": "they agree", "bonds_cut": {"Ge–Ge": 1, "Ge–H": 1}, "net_bonds_gained_by_the_rest": {"Ge–H": 1}, "its_ligands": "It had 2 of its 2 ligands already.", "atoms_tried": 3, "largest_move_of_the_rest_Å": 2.16}], "from_the_starting_surface": [{"leaves_as": "GeH(g)", "its_unpaired_electrons_in_r²SCAN+rVV10": 1, "energy_eV": {"r²SCAN+rVV10": 5.63, "RPBE": 4.2, "rev-vdW-DF2": 4.74, "HSE06": 5.51}, "methods_on_the_sign": "they agree", "bonds_cut": {"Ge–Ge": 3}, "its_ligands": "It had 1 of its 1 ligand already.", "atoms_tried": 2, "largest_move_of_the_rest_Å": 0.19, "doubts": ["Some of these results are doubtful; see the notes after them."], "notes_on_the_results": {"doubts": ["It has little or no gap in r²SCAN+rVV10, and the mesh was chosen for a slab with one."]}}]}, "the_modified_layer": {"about": "All in r²SCAN+rVV10, as means over each group. For the surface's own atoms, two numbers are the values before and after the modification. Bonds are judged by distance. A back bond joins two of the starting surface's atoms, other than H and terminal groups, and counts as broken once it's 25% longer or another atom has gone into it. ICOHP (more negative for a stronger covalent bond, and not a bond energy) and the bond order ICOBI come from our DFT code's own, still provisional projection, and compare only between bonds of the same elements. Bader's charges are left out where their basins are in doubt. Löwdin's depend on the projection, and show only trends.", "added_atoms": [{"atoms": "2 Cl, bonded to 1 Ge", "height_over_those_Å": 0.83, "Bader_charge_e": -0.56, "Löwdin_charge_e": -0.26, "Cl–Ge": {"length_Å": 2.168, "ICOHP_eV": -6.19, "ICOBI": 0.87}}, {"atoms": "2 H, bonded to 1 Ge", "height_over_those_Å": 0.59, "Bader_charge_e": -0.29, "Löwdin_charge_e": -0.04, "H–Ge": {"length_Å": 1.524, "ICOHP_eV": -6.19, "ICOBI": 0.9}}], "lowest_and_highest_added_atom_over_the_starting_top_Å": [-1.78, 1.67], "mean_distance_to_the_nearest_like_added_atom_Å": {"Cl": 3.45, "H": 1.78}, "the_surface's_atoms": [{"atoms": "1 lifted Ge, bonded to 2 Cl of the added atoms", "rise_Å": 2.39, "Bader_charge_e": [0.31, 1.23], "change_of_Löwdin_charge_e": 0.56, "back_bonds_an_atom": {"before": 3.0, "kept": 0.0, "broken": 3.0, "new": {"Ge": 1.0}}}, {"atoms": "2 Ge, bonded to 1 H of the added atoms", "rise_Å": -0.02, "Bader_charge_e": [0.0, 0.29], "change_of_Löwdin_charge_e": 0.06, "back_bonds_an_atom": {"before": 4.0, "kept": 3.0, "broken": 1.0}, "kept_back_bonds": {"to": "Ge", "length_Å": [2.438, 2.415], "ICOHP_eV": [-5.3, -5.44], "ICOBI": [0.907, 0.922]}}], "broken_back_bonds_in_the_cell": 3}, "levels_eV": {"about": "The edges are the highest filled and lowest empty levels on the mesh, from the vacuum over the top face. The whole slab's are often states of its untreated back, so the upper half's take only levels with a third or more of their weight above about the starting slab's middle, and can jump by 1 eV or more as a level crosses that share. They are a thin slab's, which may be surface states, and aren't the bulk's ionisation energy or electron affinity.", "edges": {"r²SCAN+rVV10": {"before": {"whole_slab": [-4.54, -3.73], "upper_half": [-4.54, -3.73]}, "after": {"whole_slab": [-5.03, -4.13], "upper_half": [-5.02, -4.13]}}, "HSE06": {"before": {"whole_slab": [-4.7, -3.52], "upper_half": [-4.7, -3.52]}, "after": {"whole_slab": [-5.21, -3.94], "upper_half": [-5.21, -3.94]}}}, "rise_of_the_vacuum_level_over_the_held_atoms'_potential": {"r²SCAN+rVV10": 0.46, "RPBE": 0.45, "rev-vdW-DF2": 0.44, "HSE06": 0.48}}, "other_structures": {"others_that_r²SCAN+rVV10_relaxed_to_within_0.01_to_0.2_eV_a_cell": 1, "some_with_other_sites_or_bonds (which needn't be the next lowest)": [{"r²SCAN+rVV10_energy_above_this_one_eV_a_cell": 0.02, "added_atoms": "1 Cl bonded to 1 Ge; 1 Cl bonded to 1 H; 1 H bonded to 1 Cl; 1 H bonded to 1 Ge. Broken bonds of the surface's own: 1."}, {"r²SCAN+rVV10_energy_above_this_one_eV_a_cell": 0.21, "added_atoms": "2 Cl bonded to 1 Ge; 2 H bonded to 1 Ge. Broken bonds of the surface's own: 2."}]}, "structure": {"about": "Relaxed in r²SCAN+rVV10, in Cartesian Å, and without its 37 deepest atoms.", "cell": [[12.0, 0.0, 0.0], [-6.0, 10.392, 0.0], [0.0, 0.0, 30.0]], "added": ["Cl 7.73 2.62 14.05", "Cl 4.28 2.60 14.04", "H -0.89 7.45 10.64", "H 0.00 5.91 10.60"], "others": ["H 5.99 5.01 13.87", "Ge 6.00 3.63 13.22", "H 2.04 10.38 12.40", "H -2.04 10.37 12.40", "H 7.97 6.94 12.38", "H 4.04 6.94 12.38", "H 6.00 10.39 12.38", "H 1.94 3.47 12.37", "H -1.94 3.47 12.37", "Ge 8.03 0.02 10.86", "Ge 3.97 0.02 10.86", "Ge 7.97 6.93 10.84", "Ge 4.03 6.94 10.84", "Ge 1.99 3.44 10.84", "Ge 10.01 3.44 10.84", "Ge 0.00 0.00 10.84", "Ge 6.00 3.47 10.80", "H 0.90 7.44 10.64", "Ge 6.00 1.13 10.08", "Ge 2.00 1.16 10.06", "Ge 10.00 1.16 10.06", "Ge 8.02 4.63 10.05", "Ge 3.98 4.63 10.05", "Ge 6.00 8.09 10.04", "Ge 2.11 8.15 10.04", "Ge -2.11 8.15 10.04", "Ge 0.00 4.50 10.01", "Ge 6.00 1.16 7.63", "Ge 2.00 1.15 7.62", "Ge 10.00 1.15 7.62", "Ge 2.00 8.08 7.61", "Ge -2.00 8.08 7.61", "Ge 8.00 4.62 7.61", "Ge 4.00 4.62 7.61", "Ge 6.00 8.08 7.61"]}, "run_times": ["r²SCAN+rVV10 relaxation of the starting surface in our DFT code, with other functionals' single points (72 atoms): 608 s on 16 vCPUs (AMD EPYC).", "r²SCAN+rVV10 relaxations of a gas in our DFT code, with other functionals' single points, 4 runs (2 to 4 atoms): 291 to 582 s each on 8 vCPUs (AMD EPYC).", "relaxations with the treatment undone, on the learned potential PET-MAD-S (1.6): 19 s on 16 vCPUs (Intel Xeon 6975P-C).", "r²SCAN+rVV10 relaxations of the surfaces that products leave behind, in our DFT code, with other functionals' single points, 2 runs (70 to 72 atoms): 2,805 to 3,005 s each on 16 vCPUs (AMD EPYC, Intel Xeon 6975P-C).", "HSE06 single points in our DFT code, from r²SCAN+rVV10's states (70 atoms): 98 s on one H200.", "a look for atoms to remove, on the learned potential PET-MAD-S (1.6), 2 runs: 20 to 32 s each on 16 vCPUs (AMD EPYC, Intel Xeon).", "basin hopping on the learned potentials PET-MAD-XS and PET-MAD-S (1.6), 3 runs (76 atoms): 686 to 759 s each on 16 vCPUs (AMD EPYC, Intel Xeon).", "random changes to structures, with no calculation: 6 s on 4 vCPUs (Intel Xeon).", "relaxations with a learned potential, and not DFT, 4 runs (76 atoms): 1 to 15 s each on one shared H100.", "r²SCAN+rVV10 relaxations of a coverage's candidates in our DFT code, with other functionals' single points, 3 runs (76 atoms): 837 to 2,680 s each on 16 vCPUs (AMD EPYC, AMD EPYC 9755).", "HSE06 single points in our DFT code, from r²SCAN+rVV10's states (76 atoms): 129 s on one H100."]}